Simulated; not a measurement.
{"formula": "Cs3Ce2ScS6", "space_group": "C2/m", "property": "magnetic ground state among collinear orders", "method": {"name": "r²SCAN+rVV10", "program": "dft", "known_error": "On compounds of Ce, Yb and the actinides in our tests, it told rightly whether a magnet has a net moment or is an antiferromagnet in 29 of 41, and gave moments to 30 of 43 that have no magnetic order. Its competing phases and elements may have used any of our builds. Put on one zero, their energies agreed within 0.13 meV per atom in nine of ten, but about one magnetic run in fifty ended in another state."}, "notes": ["The moments are spins alone, and a site's is that within a sphere whose radius is about 0.4 of its atom's shortest bond.", "r²SCAN leaves the 4f electron of trivalent Ce at the Fermi level, which can make an insulator a metal. A partly filled 4f shell has several states in r²SCAN, and a calculation can end in one that is up to 0.1 eV per atom above the lowest.", "Beside the open 4f shell of trivalent Ce, Eu or Yb, the gap in r²SCAN+rVV10 usually opens at the 4f levels, and was 4 to 8 times too narrow in our tests on five oxides.", "The moment on Ce is the spin alone, without the orbital moment, which opposes the spin and is usually larger."], "caution": "Some of these results are doubtful; see the notes after them.", "structure": {"cell": {"a": 7.145, "b": 12.371, "c": 8.346, "beta": 106.59}, "sites": [["Cs", "2a", 0, 0, 0], ["Cs", "4g", 0, 0.3299, 0], ["Ce", "4h", 0, 0.1664, 0.5], ["Sc", "2d", 0, 0.5, 0.5], ["S", "4i", 0.2499, 0, 0.6841], ["S", "8j", 0.2164, 0.3444, 0.682]], "relaxed_in": "r²SCAN+rVV10", "starting_structure": "a calculated one from the Alexandria database"}, "values": {"magnetic_order": "ferromagnetic", "kind_of_order_is_decided_in_this_method": false, "net_moment_μB_per_formula_unit": 2.0, "magnetisation_T": 0.066, "site_moments_μB": {"Ce": 0.99}, "list_of_orders": [{"order": "spins opposed in all of the Ce–Ce pairs at 4.12 Å and none at 8.35 Å", "energy_meV_per_magnetic_atom": 0.0}, {"order": "spins opposed in all of the Ce–Ce pairs at 4.12 Å and all at 8.35 Å", "energy_meV_per_magnetic_atom": 0.0}, {"order": "parallel spins", "energy_meV_per_magnetic_atom": 0}, {"order": "spins opposed in none of the Ce–Ce pairs at 4.12 Å and all at 8.35 Å", "energy_meV_per_magnetic_atom": 0.1}]}, "ground_state": {"method": "r²SCAN+rVV10", "program": "dft", "energy_above_hull_meV_per_atom": 22}, "notes_on_the_results": {"notes": ["By their coarse meshes of k-points, the list's energies can be several meV off.", "The lowest orders that were compared lie within 1 meV per magnetic atom of each other, so in this method the crystal would order only below about 10 K, if at all, unless other pairs of spins couple more strongly.", "The magnetic order is undecided, since the lowest states are too close to rank with confidence. One of them has opposed spins and no net moment, and the values are for another.", "This is the lowest state found from 13 collinear starts. The list's distances and energies, per Ce, are from rougher runs with fewer k-points, on the structure relaxed from parallel spins. With the full k-points, and relaxed only where that promised a gain, the best other state lies within 0.1 meV per Ce of it. The gap depends on the order: in r²SCAN+rVV10 and on the same k-points, another state, with opposed spins and no net moment, has a gap that is 0.08 eV wider. The list leaves out further states, from +0.2 up."]}}